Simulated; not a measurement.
{"formula": "Y6Fe2Ga", "space_group": "Immm", "property": "electric field gradients and quadrupole couplings", "method": {"name": "r²SCAN", "program": "dft", "known_error": "In our tests on 74 crystals, none a known magnet or with a U, 83 quadrupole couplings lay typically 10% from the measured ones, but small ones can be far off, and in four salts with nearly degenerate d orbitals Fe's Mössbauer splittings were mostly 1.6 to 3 times too large."}, "notes": ["The gradients are for atoms at rest. Vzz is the tensor's principal value of largest size. A coupling is the size of eQVzz/h, for the isotope's tabulated quadrupole moment Q (Stone, IAEA, INDC(NDS)-0833, 2021). A site's number counts its element's sites in the structure's order.", "The gradients are those of the magnetic state, whose order, uneven filling of the orbitals or slight distortion can give a site a gradient or an asymmetry that the structure's symmetry forbids. Where it makes a site's atoms differ, the largest is given. An NQR line leaves out the hyperfine field of that order, which would split it.", "The remaining notes are on the crystal's structure and ground state.", "r²SCAN puts the magnetic metals Cr, Fe and Co too low in energy beside many of their compounds, so one that has been made can seem unstable, most of all where that element is among its competing phases.", "r²SCAN can give a metal moments that are too large, or that the real one lacks, and can choose the wrong order."], "values": {"sites": {"Y1": {"Vzz_1e21_V_per_m2": 5.51, "asymmetry": 0.76}, "Y2": {"Vzz_1e21_V_per_m2": -2.31, "asymmetry": 0.21}, "Y3": {"Vzz_1e21_V_per_m2": -6.33, "asymmetry": 0.42}, "Fe1": {"Vzz_1e21_V_per_m2": -4.53, "asymmetry": 0.57}, "Fe2": {"Vzz_1e21_V_per_m2": -3.46, "asymmetry": 0.34}, "Ga1": {"Vzz_1e21_V_per_m2": -2.86, "asymmetry": 0.4, "Vzz_axis": "along c", "isotope": "69Ga", "quadrupole_coupling_size_MHz": 11.8, "highest_NQR_line_MHz": 6.07}, "Ga2": {"Vzz_1e21_V_per_m2": 1.07, "asymmetry": 0.77, "Vzz_axis": "along c", "isotope": "69Ga", "quadrupole_coupling_size_MHz": 4.42, "highest_NQR_line_MHz": 2.42}}}, "structure": {"cell": {"a": 9.533, "b": 9.635, "c": 9.996}, "sites": [["Y", "8l", 0, 0.2993, 0.2362], ["Y", "8m", 0.2031, 0, 0.1819], ["Y", "8n", 0.2762, 0.3179, 0], ["Fe", "4g", 0, 0.12, 0], ["Fe", "4i", 0, 0, 0.3906], ["Ga", "2b", 0, 0.5, 0.5], ["Ga", "2d", 0.5, 0, 0.5]], "relaxed_in": "r²SCAN", "starting_structure": "a calculated one from the Alexandria database"}, "ground_state": {"method": "r²SCAN", "program": "dft", "energy_above_hull_meV_per_atom": 67, "magnetic_order": "antiferromagnetic"}, "notes_on_the_results": {"notes": ["By Löwdin's projections, Ga1's p orbital along the axis of Vzz holds 0.97 electrons, and the two across it 0.93 each on average; Ga2's p orbital along the axis of Vzz holds 0.90 electrons, and the two across it 0.91 each on average. These counts move charge from anions to cations, so they compare only between sites with like neighbours, and to about 0.03 electron. In our tests an imbalance of under 0.2 electron followed the gradient poorly.", "At Y1, Y2, Y3, Fe1 and Fe2, a coarser mesh of k-points may change the gradient by up to a quarter, or by 0.04 × 10²¹ V/m² where it is small."]}, "run_times": {"this_property": ["r²SCAN single point with electric field gradients, 2 runs (36 atoms, spin-polarised): 2.1 min (54 k-points) and 6.2 min (108 k-points) on 16 vCPUs (AMD EPYC).", "r²SCAN single point (36 atoms, 96 k-points, spin-polarised): 5.0 min on 16 vCPUs (AMD EPYC).", "Together these used 3.6 vCPU-hours."]}}